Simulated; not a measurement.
{"formula": "SrCaBiCmO6", "space_group": "P-1", "property": "refractive index and optical absorption", "method": {"name": "r²SCAN by independent particles, moved to HSE06's gap, without excitons, local fields, phonons or spin–orbit coupling", "program": "dft", "known_error": "We have no test on magnets, and in our tests on 54 other crystals with direct gaps over 1.2 eV, it missed the refractive index measured below the gap by 3% on average."}, "notes": ["In a magnet one shift for all transitions is crude, and those within an ion's own shell, which colour many such crystals, are missing. With Bi and Cm, spin–orbit coupling could lower the edge by anything from almost nothing to about 1.2 eV, and no value from this spectrum is corrected for that. If p, d or f levels of Bi and Cm form a band edge, spin–orbit coupling mixes them, which can brighten a weak or forbidden transition, though not one that parity forbids. r²SCAN misplaces the f levels of Cm, so the transitions from or to them are unreliable.", "Spin–orbit coupling, which is left out, may change the gap and this spectrum.", "The onsets share the error of HSE06's gap. We have no test on such magnets, and in our tests on four magnetic dioxides of actinides HSE06 missed the measured gap by 0.3 eV on average.", "The remaining notes are on the crystal's structure and ground state.", "Nearly all the compounds of Cm from which the hull is built are copies of like elements' compounds, so a missing competing phase is likelier than usual.", "The ground state's band edges weren't searched for again with spin–orbit coupling, so its gap with that may be too wide. The ground state's two gaps alone don't show whether spin–orbit coupling has inverted the bands.", "The gap in r²SCAN is typically 20 to 30% too narrow, by our tests.", "With spin–orbit coupling a gap in r²SCAN is usually too narrow, unless the bands are inverted, so it needn't be nearer the real one than the gap without.", "r²SCAN can choose the wrong magnetic order, or give one to a crystal that really has none."], "structure": {"cell": {"a": 5.844, "b": 6.054, "c": 8.418, "alpha": 90.05, "beta": 89.82, "gamma": 89.89}, "sites": [["Sr", "2i", 0.0112, 0.5529, 0.7482], ["Ca", "2i", 0.4855, 0.0489, 0.7512], ["Bi", "1a", 0, 0, 0], ["Bi", "1h", 0.5, 0.5, 0.5], ["Cm", "1b", 0, 0, 0.5], ["Cm", "1e", 0.5, 0.5, 0], ["O", "2i", 0.125, 0.0382, 0.2365], ["O", "2i", 0.1839, 0.2878, 0.9406], ["O", "2i", 0.2038, 0.3143, 0.5464], ["O", "2i", 0.2927, 0.814, 0.9354], ["O", "2i", 0.3224, 0.7942, 0.5684], ["O", "2i", 0.3992, 0.566, 0.2627]], "relaxed_in": "r²SCAN", "starting_structure": "a guess, made by putting other elements into another crystal's structure, with its cell estimated from like compounds, by learned potentials and a fit to DFT's volumes"}, "values": {"refractive_index_at_long_wavelengths": 2.14, "electronic_permittivity": 4.56, "refractive_index_at_589_nm": 2.28, "refractive_index_at_589_nm_by_polarisation": {"nearly perpendicular to the ab plane": 2.25, "at 36° from a": 2.27, "at 36° from b": 2.33}, "birefringence_at_long_wavelengths": 0.056, "birefringence_at_589_nm": 0.077, "abbe_number": 6.6, "onset_of_direct_absorption_at_1_per_μm_eV": 2.81, "onset_above_band_gap_eV": 0.24, "onset_of_direct_absorption_at_10_per_μm_eV": 2.96, "direct_absorption_at_589_nm_per_μm": 0, "efficiency_of_an_ideal_solar_cell_0.5_μm_thick_by_direct_absorption_percent": 6.4}, "ground_state": {"method": "r²SCAN", "program": "dft", "energy_above_hull_meV_per_atom": 17, "magnetic_order": "antiferromagnetic"}, "notes_on_the_results": {"notes": ["Every transition is moved up by 1.29 eV, which makes the least direct gap 2.76 eV, as in HSE06. The band gap in HSE06 is 2.58 eV, and without phonons nothing is absorbed between the two.", "The transition across r²SCAN's least direct gap is weak: its Kane energy 2|p|²/m is 0.35 eV, as a mean over polarisations. That is summed over the 3 transitions within about 0.03 eV of the lowest. The first transition at that point whose mean Kane energy is 1 eV or more lies 0.11 eV higher.", "The polarisations' onsets lie close together: their spread, from where one reaches 1 per μm to where all do, is 0.07 eV.", "Up to 10 eV, the mean ε₂, smoothed by 0.1 eV, has peaks of 5.7 at 3.3 eV, 2.5 at 5.3 eV, 5.2 at 7.6 eV and 4.9 at 9.2 eV.", "Sunlight (AM1.5G) offers 5.3 mA/cm² above the band gap of 2.58 eV, of which a film 500 nm thick on a mirror, with no reflection at its front, absorbs 3.1 by direct transitions. With only the radiative loss of a perfect absorber with that gap, a film's efficiency would be 6.4%."]}, "run_times": {"this_property": ["HSE06 single point with band energies (40 atoms, 12 k-points, bands at 4 k-points, spin-polarised): 9.8 min on 32 vCPUs (Intel Xeon).", "r²SCAN single point with independent-particle optics, 2 runs (40 atoms, 84 k-points, spin-polarised): 5.7 min (1 k-point for the optics, 140 empty bands) and 2.0 h (213 empty bands, k·p interpolation between the k-points) on 16 vCPUs (Intel Xeon).", "Together these used 39 vCPU-hours."]}}